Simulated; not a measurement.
{"series": "Responses to fields and strains: HfO2 with 4 Al on cation sites, 2 X on cation sites and 2 anion vacancies, in a cell of 32 formula units, stress-free", "what_changes": "the element X", "about": "These values are gathered from the members' own records, and the series may have further members that aren't given here. A pair of members is compared in the methods that have both. The methods disagree on it if two put it in opposite orders, each by more than any stated margin, and it's otherwise too close to tell if one is within that margin. Signs are counted likewise. A percentage is null where the mean size is within the margin. Agreement between methods doesn't show that they're right.", "quantities": [{"quantity": "the polar phase's mean static permittivity", "methods_and_checks": ["DFT, for one domain at 0 K, from structures that the learned potential PET-MAD proposed. Each functional has its own relaxations. Against measurements, the static permittivity of stress-free cells in r²SCAN+rVV10 had errors of −31 to +145% (8 values) in HfO2 and its alloys and −11 to +27% (6 values) in ZrO2 and its alloys."], "members": [{"member": "Si", "note": "In HSE06 the polar cell lies 26% of the way from the pure phase to the monoclinic phase, so its piezoelectric constants can be far from an undistorted one's.", "r²SCAN+rVV10": 23.1, "r²SCAN": 23.7, "PBEsol": 24.1, "LDA": 24.4, "HSE06": 23.7}, {"member": "Ge", "note": "In every method the polar cell lies 33 to 37% of the way from the pure phase to the tetragonal phase, so its piezoelectric constants can be far from an undistorted one's. In PBEsol the polar cell would deform if it were wholly free, so its permittivity is only that of a held cell.", "r²SCAN+rVV10": 23.0, "r²SCAN": 23.3, "LDA": 23.9, "HSE06": 23.1}, {"member": "Ce", "note": "In HSE06 the polar cell lies 25% of the way from the pure phase to the tetragonal phase, so its piezoelectric constants can be far from an undistorted one's. In r²SCAN the polar cell would deform if it were wholly free, so its permittivity is only that of a held cell.", "r²SCAN+rVV10": 24.6, "PBEsol": 26.3, "LDA": 24.5, "HSE06": 25.8}, {"member": "Ti", "note": "In r²SCAN+rVV10, r²SCAN, PBEsol and HSE06 the polar cell lies 25 to 32% of the way from the pure phase to the tetragonal phase, so its piezoelectric constants can be far from an undistorted one's.", "r²SCAN+rVV10": 26.8, "r²SCAN": 28.4, "LDA": 27.1, "HSE06": 30.3}]}, {"quantity": "the polar phase's e33, in C/m²", "methods_and_checks": ["DFT, for one domain at 0 K, from structures that the learned potential PET-MAD proposed. Each functional has its own relaxations. Signs are for an axis along the polarisation, as counted from the fluorite structure. This quantity wasn't checked against measurements in HfO2 or ZrO2."], "members": [{"member": "Si", "note": "In HSE06 the polar cell lies 26% of the way from the pure phase to the monoclinic phase, so its piezoelectric constants can be far from an undistorted one's.", "r²SCAN": -1.53, "PBEsol": -1.48, "LDA": -1.71, "HSE06": -1.53}, {"member": "Ge", "note": "In every method the polar cell lies 33 to 37% of the way from the pure phase to the tetragonal phase, so its piezoelectric constants can be far from an undistorted one's. In PBEsol the polar cell would deform if it were wholly free.", "r²SCAN": -1.01, "LDA": -0.85, "HSE06": -1.05}, {"member": "Ce", "note": "In HSE06 the polar cell lies 25% of the way from the pure phase to the tetragonal phase, so its piezoelectric constants can be far from an undistorted one's. In r²SCAN the polar cell would deform if it were wholly free.", "PBEsol": -2.34, "LDA": -2.39, "HSE06": -2.74}, {"member": "Ti", "note": "In r²SCAN+rVV10, r²SCAN, PBEsol and HSE06 the polar cell lies 25 to 32% of the way from the pure phase to the tetragonal phase, so its piezoelectric constants can be far from an undistorted one's.", "r²SCAN": -2.09, "PBEsol": -2.31, "LDA": -2.84, "HSE06": -2.16}]}, {"quantity": "the polar phase's d33 with its plane clamped, in pm/V", "methods_and_checks": ["DFT, for one domain at 0 K, from structures that the learned potential PET-MAD proposed. Each functional has its own relaxations. Signs are for an axis along the polarisation, as counted from the fluorite structure. This quantity wasn't checked against measurements in HfO2 or ZrO2."], "members": [{"member": "Si", "note": "In HSE06 the polar cell lies 26% of the way from the pure phase to the monoclinic phase, so its piezoelectric constants can be far from an undistorted one's. The polar phase's softest strain has a modulus of 46 GPa in r²SCAN+rVV10, 39 GPa in r²SCAN, 45 GPa in PBEsol, 50 GPa in LDA and 28 GPa in HSE06, so the constants d that involve it are uncertain.", "r²SCAN": -4.7, "PBEsol": -4.55, "LDA": -5.04, "HSE06": -4.46}, {"member": "Ge", "note": "In every method the polar cell lies 33 to 37% of the way from the pure phase to the tetragonal phase, so its piezoelectric constants can be far from an undistorted one's. In PBEsol the polar cell would deform if it were wholly free. The polar phase's softest strain has a modulus of 7 GPa in r²SCAN+rVV10, 28 GPa in r²SCAN, 37 GPa in LDA and 28 GPa in HSE06, so the constants d that involve it are uncertain.", "r²SCAN": -2.93, "LDA": -2.04, "HSE06": -2.85}, {"member": "Ce", "note": "In HSE06 the polar cell lies 25% of the way from the pure phase to the tetragonal phase, so its piezoelectric constants can be far from an undistorted one's. In r²SCAN the polar cell would deform if it were wholly free. The polar phase's softest strain has a modulus of 29 GPa in r²SCAN+rVV10, 19 GPa in PBEsol, 38 GPa in LDA and 30 GPa in HSE06, so the constants d that involve it are uncertain.", "PBEsol": -7.7, "LDA": -7.06, "HSE06": -8.52}, {"member": "Ti", "note": "In r²SCAN+rVV10, r²SCAN, PBEsol and HSE06 the polar cell lies 25 to 32% of the way from the pure phase to the tetragonal phase, so its piezoelectric constants can be far from an undistorted one's. The polar phase's softest strain has a modulus of 35 GPa in r²SCAN+rVV10, 24 GPa in r²SCAN, 32 GPa in PBEsol, 44 GPa in LDA and 15 GPa in HSE06, so the constants d that involve it are uncertain.", "r²SCAN": -5.84, "PBEsol": -6.96, "LDA": -8.65, "HSE06": -5.6}]}, {"quantity": "the tetragonal phase's mean static permittivity", "methods_and_checks": ["DFT, for one domain at 0 K, from structures that the learned potential PET-MAD proposed. Each functional has its own relaxations. Against measurements, the static permittivity of stress-free cells in r²SCAN+rVV10 had errors of −31 to +145% (8 values) in HfO2 and its alloys and −11 to +27% (6 values) in ZrO2 and its alloys."], "members": [{"member": "Si", "note": "In every method the tetragonal cell has distorted with the cell's own period, and only 36 to 67% of the Hf and Zr that could have eight bonds keep them. That can halve its permittivity.", "r²SCAN+rVV10": 25.4, "r²SCAN": 25.8, "PBEsol": 27.1, "LDA": 26.9, "HSE06": 24.8}, {"member": "Ge", "note": "In every method the tetragonal cell has distorted with the cell's own period, and only 36 to 46% of the Hf and Zr that could have eight bonds keep them. That can halve its permittivity.", "r²SCAN+rVV10": 22.4, "r²SCAN": 22.7, "PBEsol": 24.2, "LDA": 23.7, "HSE06": 22.0}, {"member": "Ce", "note": "In every method the tetragonal cell has distorted with the cell's own period, and only 41% of the Hf and Zr that could have eight bonds keep them. That can halve its permittivity.", "r²SCAN+rVV10": 26.7, "r²SCAN": 28.8, "PBEsol": 27.3, "LDA": 25.5, "HSE06": 25.2}, {"member": "Ti", "note": "In every method the tetragonal cell has distorted with the cell's own period, and only 31 to 41% of the Hf and Zr that could have eight bonds keep them. That can halve its permittivity.", "r²SCAN+rVV10": 25.9, "r²SCAN": 27.1, "PBEsol": 28.2, "LDA": 25.8, "HSE06": 26.6}], "agreement": {"margin": 0.3, "all methods": {"on_each_member's_sign": {"agree": 4, "disagree": 0}, "on_each_pair's_order": {"agree": 3, "disagree": 3}}, "r²SCAN against r²SCAN+rVV10": {"on_each_member's_sign": {"agree": 4, "disagree": 0}, "on_each_pair's_order": {"agree": 6, "disagree": 0}, "mean_difference": 1.0, "mean_absolute_difference_as_percent_of_the_mean_size": 4.0, "mean_absolute_difference_in_changes_between_members_as_percent_of_their_mean_size": 46.3}, "PBEsol against r²SCAN+rVV10": {"on_each_member's_sign": {"agree": 4, "disagree": 0}, "on_each_pair's_order": {"agree": 4, "disagree": 1, "too_close_to_tell": 1}, "mean_difference": 1.6, "mean_absolute_difference_as_percent_of_the_mean_size": 6.4, "mean_absolute_difference_in_changes_between_members_as_percent_of_their_mean_size": 38.8}, "LDA against r²SCAN+rVV10": {"on_each_member's_sign": {"agree": 4, "disagree": 0}, "on_each_pair's_order": {"agree": 3, "disagree": 2, "too_close_to_tell": 1}, "mean_difference": 0.375, "mean_absolute_difference_as_percent_of_the_mean_size": 4.1, "mean_absolute_difference_in_changes_between_members_as_percent_of_their_mean_size": 70.9}, "HSE06 against r²SCAN+rVV10": {"on_each_member's_sign": {"agree": 4, "disagree": 0}, "on_each_pair's_order": {"agree": 5, "disagree": 1}, "mean_difference": -0.45, "mean_absolute_difference_as_percent_of_the_mean_size": 3.2, "mean_absolute_difference_in_changes_between_members_as_percent_of_their_mean_size": 50.7}}}, {"quantity": "the monoclinic phase's mean static permittivity", "methods_and_checks": ["DFT, for one domain at 0 K, from structures that the learned potential PET-MAD proposed. Each functional has its own relaxations. Against measurements, the static permittivity of stress-free cells in r²SCAN+rVV10 had errors of −31 to +145% (8 values) in HfO2 and its alloys and −11 to +27% (6 values) in ZrO2 and its alloys."], "members": [{"member": "Si", "r²SCAN+rVV10": 16.8, "r²SCAN": 17.0, "PBEsol": 18.1, "LDA": 17.7, "HSE06": 16.5}, {"member": "Ge", "r²SCAN+rVV10": 18.0, "r²SCAN": 18.8, "PBEsol": 18.8, "LDA": 17.5, "HSE06": 17.8}, {"member": "Ce", "r²SCAN+rVV10": 18.2, "r²SCAN": 18.6, "PBEsol": 19.3, "LDA": 18.6, "HSE06": 18.0}, {"member": "Ti", "r²SCAN+rVV10": 17.5, "r²SCAN": 18.0, "PBEsol": 18.3, "LDA": 17.4, "HSE06": 17.6}], "agreement": {"margin": 0.2, "all methods": {"on_each_member's_sign": {"agree": 4, "disagree": 0}, "on_each_pair's_order": {"agree": 2, "disagree": 1, "too_close_to_tell": 3}}, "r²SCAN against r²SCAN+rVV10": {"on_each_member's_sign": {"agree": 4, "disagree": 0}, "on_each_pair's_order": {"agree": 5, "disagree": 0, "too_close_to_tell": 1}, "mean_difference": 0.475, "mean_absolute_difference_as_percent_of_the_mean_size": 2.7, "mean_absolute_difference_in_changes_between_members_as_percent_of_their_mean_size": 40.4}, "PBEsol against r²SCAN+rVV10": {"on_each_member's_sign": {"agree": 4, "disagree": 0}, "on_each_pair's_order": {"agree": 4, "disagree": 0, "too_close_to_tell": 2}, "mean_difference": 1.0, "mean_absolute_difference_as_percent_of_the_mean_size": 5.7, "mean_absolute_difference_in_changes_between_members_as_percent_of_their_mean_size": 38.3}, "LDA against r²SCAN+rVV10": {"on_each_member's_sign": {"agree": 4, "disagree": 0}, "on_each_pair's_order": {"agree": 2, "disagree": 1, "too_close_to_tell": 3}, "mean_difference": 0.175, "mean_absolute_difference_as_percent_of_the_mean_size": 2.7, "mean_absolute_difference_in_changes_between_members_as_percent_of_their_mean_size": 100.0}, "HSE06 against r²SCAN+rVV10": {"on_each_member's_sign": {"agree": 4, "disagree": 0}, "on_each_pair's_order": {"agree": 4, "disagree": 0, "too_close_to_tell": 2}, "mean_difference": -0.15, "mean_absolute_difference_as_percent_of_the_mean_size": 1.1, "mean_absolute_difference_in_changes_between_members_as_percent_of_their_mean_size": 25.5}}}]}